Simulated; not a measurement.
{"formula": "GaCr5S8", "space_group": "Cm", "property": "relaxed structure and formation energy", "method": {"name": "r²SCAN", "program": "dft", "known_error": "On compounds other than oxides and halides in our tests, it missed measured formation enthalpies by 0.06 eV per atom and volumes by 1.6% on average. Its competing phases and elements may have used any of our builds. Put on one zero, their energies agreed within 0.13 meV per atom in nine of ten, but about one magnetic run in fifty ended in another state."}, "notes": ["A learned potential took the relaxation's first steps, and DFT finished it. No distortion of lower symmetry was looked for, except any that an order of spins or orbitals brings, so the crystal may be unstable against one.", "The hull is built from a list of measured and predicted phases of these elements, in the same method. Most of those were relaxed by a learned potential and then loosely by DFT, which in a few left the potential's cell as it was.", "In our tests the cohesive energies of 22 transition metals missed by 0.4 eV per atom on average, and a compound carries its elements' errors in proportion.", "A label such as Cr1 counts that element's sites, in the structure's order.", "Its gap is called direct or indirect in the zone of the magnetic cell, which is twice as large as the crystal's primitive cell and folds its bands.", "r²SCAN can choose the wrong magnetic order, or give one to a crystal that really has none."], "caution": "Some of these results are doubtful; see the notes after them.", "structure": {"cell": {"a": 17.954, "b": 3.462, "c": 8.618, "beta": 104.85}, "sites": [["Ga", "2a", 0, 0, 0], ["Cr", "2a", 0.115, 0, 0.4338], ["Cr", "2a", 0.1575, 0, 0.7844], ["Cr", "2a", 0.4505, 0, 0.4524], ["Cr", "2a", 0.7489, 0, 0.1205], ["Cr", "2a", 0.8, 0, 0.4783], ["S", "2a", 0.0287, 0, 0.6006], ["S", "2a", 0.2178, 0, 0.3006], ["S", "2a", 0.2798, 0, -0.0369], ["S", "2a", 0.3701, 0, 0.6326], ["S", "2a", 0.5406, 0, 0.2807], ["S", "2a", 0.6233, 0, 0.9429], ["S", "2a", 0.6938, 0, 0.6114], ["S", "2a", 0.8784, 0, 0.2949]], "relaxed_in": "r²SCAN", "before_relaxation": {"source": "a guess, made by putting other elements into another crystal's structure, and relaxing or resizing it with learned potentials", "space_group": "Cm", "cell": {"a": 18.066, "b": 3.477, "c": 8.632, "beta": 105.36}, "sites": [["Ga", "2a", 0, 0, 0], ["Cr", "2a", 0.1135, 0, 0.4588], ["Cr", "2a", 0.1595, 0, 0.8219], ["Cr", "2a", 0.4542, 0, 0.488], ["Cr", "2a", 0.7513, 0, 0.1558], ["Cr", "2a", 0.7992, 0, 0.523], ["S", "2a", 0.0318, 0, 0.6362], ["S", "2a", 0.2187, 0, 0.3371], ["S", "2a", 0.282, 0, 0.0009], ["S", "2a", 0.3731, 0, 0.668], ["S", "2a", 0.5394, 0, 0.3093], ["S", "2a", 0.6249, 0, 0.9785], ["S", "2a", 0.6929, 0, 0.647], ["S", "2a", 0.8773, 0, 0.3411]]}}, "values": {"formation_energy_eV_per_atom": -0.942, "energy_above_hull_meV_per_atom": 63, "cohesive_energy_eV_per_atom": 4.08, "band_gap_eV": 1.21, "gap_is_direct": false, "least_direct_gap_eV": 1.33, "density_g_per_cm3": 3.76, "volume_Å3_per_atom": 18.49, "magnetic_order": "antiferromagnetic", "kind_of_order_is_decided_in_this_method": true, "net_moment_μB_per_formula_unit": 0.0, "dimensions_of_bonding": 3, "is_polar": true, "nearest_neighbours_Å": {"Cr–S": 2.34, "Ga–S": 2.91}, "neighbours": {"Ga": "4 S (2 at 2.91 and 2 at 2.95 Å) [GaS₄, all to one side, with angles of 72, 73, 76 and 117°]", "Cr1, Cr2, Cr4 and Cr5": "6 S at 2.34 to 2.52 Å and 1 Cr at 2.92 to 2.98 Å [CrS₆ octahedron, angles 83 to 97°]", "Cr3": "6 S (2 at 2.37, 3 at 2.38 and 1 at 2.46 Å) [CrS₆ octahedron, angles 86 to 94°]", "S1 and S8": "4 Cr at 2.37 to 2.45 Å", "S2 and S7": "5 Cr at 2.41 to 2.52 Å", "S3 and S4": "3 Cr at 2.34 to 2.38 Å", "S5 and S6": "3 Cr at 2.37 to 2.46 Å and 2 Ga at 2.91 to 2.95 Å"}, "shortest_distances_of_other_pairs_Å": {"Ga–Ga": 3.46, "Ga–Cr": 3.76}, "lowest_mixture_of_other_formulas": [{"formula": "Cr3S4", "space_group": "C2/m", "share_of_atoms": 0.5, "formation_energy_eV_per_atom": -1.019, "structure_is_from": "the Materials Project"}, {"formula": "Cr2S3", "space_group": "R-3", "share_of_atoms": 0.357, "formation_energy_eV_per_atom": -1.044, "structure_is_from": "the Materials Project"}, {"formula": "GaS", "space_group": "P6_3/mmc", "share_of_atoms": 0.143, "formation_energy_eV_per_atom": -0.777, "structure_is_from": "the Materials Project"}], "energy_above_that_mixture_meV_per_atom": 51}, "notes_on_the_results": {"notes": ["The crystal's relaxation moved far from the starting structure.", "Through its 4 S, Ga shares edges with 2 Ga and 2 Cr, and corners with 8 Cr. Through its 6 S, each Cr shares a face with 0 to 1 Cr, edges with 0 to 1 Ga and 4 to 6 Cr, and corners with 0 to 2 Ga and 4 to 6 Cr (Cr–S–Cr 128 to 133°).", "The formation energy is relative to α-Ga, antiferromagnetic bcc Cr and orthorhombic S₈.", "The crystal lies 63 meV per atom above another structure of this formula, one built by analogy with a form of CuGaCr₄S₈, in space group F-43m. That structure has a formation energy of −1.005 eV per atom and 18.2 Å³ per atom, and is listed with 14 atoms in its primitive cell. On its own mesh of k-points, that structure's gap is zero in r²SCAN (a full calculation may find another magnetic order, and a gap that differs by about 1 eV).", "Against the structure on which the magnetic orders were first compared, the lowest one's relaxation strains the crystal by up to 1.2% and shifts atoms by up to 0.10 Å.", "Without a U, the gap in r²SCAN of a compound with moments on an open d shell can be several times too narrow."]}, "run_times": {"relaxation_and_ground_state": ["The learned potential PET-OMat, first guess at the structure, which DFT may not use (14 atoms): 10 s on 4 vCPUs (Intel Xeon).", "r²SCAN single point, 19 runs (14 atoms, 60 k-points): from 17 s (light settings) to 25 s (spin-polarised, light settings) on 4 vCPUs, summing to 7.1 min.", "r²SCAN single point, 30 runs (spin-polarised): from 9 s (14 atoms, 80 k-points, light settings) to 28 s (14 atoms, 192 k-points) on 16 vCPUs (AMD EPYC), summing to 6.6 min.", "r²SCAN relaxation, 11 runs (spin-polarised): from 20 s (14 atoms, 40 k-points, 7 steps) to 54 s (28 atoms, 96 k-points, 2 steps) on 16 vCPUs (AMD EPYC), summing to 6.2 min.", "r²SCAN single point with band energies, 3 runs (28 atoms, 96 k-points, spin-polarised): from 71 s (bands at 35 k-points) to 88 s (bands at 45 k-points) on 16 vCPUs (AMD EPYC), summing to 3.9 min.", "Together these used 4.9 vCPU-hours."]}}